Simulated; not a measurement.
{"formula": "Ca2Ir2Pt", "space_group": "Immm", "property": "optical response and colour of a metal", "method": {"name": "r²SCAN", "program": "dft", "known_error": "In our tests on 21 metals, its reflectance near 633 nm missed the measured one by 4 percentage points in the median, but by 19 to 28 in copper, TiN and AuAl₂, and in an earlier test by 38 in VN."}, "notes": ["The spectrum is that of independent particles, without local fields or spin–orbit coupling. The free electrons' damping isn't calculated, but taken as 0.1 eV. The transitions between bands are smeared by 0.1 eV, and their lifetimes, which would smooth peaks and dips, are left out.", "A reflectance is a flat surface's at normal incidence, and the colour is that of its mirror reflection in daylight. They and ε are means over polarisations. The film is free-standing and has that mean ε, and the sunlight is AM1.5G. The sphere is far smaller than the wavelength, and a value for a range is a mean over photon energy. The dip is the lowest clear local minimum from 390 to 750 nm, and its place is only rough.", "The lowest plasmon is taken as the first energy at which ε₁ rises through zero with an ε₂ under 2, or under 5 if that zero is sharp. The strongest peak of energy loss can lie far higher. Over 8 eV ε₁ often grazes zero, so the plasmon can be many eV wide, and another zero could have counted. Its energy hasn't been tested against measurement."], "values": {"unscreened_plasma_energy_of_free_electrons_eV": 5.8, "least_unscreened_plasma_energy_over_polarisations_eV": 1.56, "polarisation_of_plasmon_and_onset": "along b", "lowest_plasmon_eV": 9.8, "interband_onset_eV": null, "reflectance_percent": {"450 nm": 46, "550 nm": 44, "633 nm": 47, "650 nm": 48}, "permittivity_at_633_nm": {"ε1": -0.39, "ε2": 9.6}, "dip_in_reflectance": {"wavelength_nm": 560, "reflectance_percent": 44}, "interband_ε2": {"0.5 eV": 6.4, "0.75 eV": 13, "1 eV": 18, "1.25 eV": 14, "1.5 eV": 13, "2 eV": 9.2, "3 eV": 11, "5 eV": 7.5}, "plasmonic_quality_−ε1/ε2_at_633_nm": 0.04, "colour_CIELAB": {"L*": 73, "a*": 2, "b*": -1, "C*": 2}, "sunlight_absorbed_by_an_opaque_piece_percent": 46, "daylight_through_a_10_nm_film_percent": 39, "width_of_hyperbolic_range_eV": 0.79, "absorption_of_a_small_sphere_in_water_um2_per_um3": {"400 to 700 nm": 14, "700 to 1350 nm": 4.7}, "mean_interband_ε2_from_800_to_2500_nm": 14}, "structure": {"cell": {"a": 4.662, "b": 4.97, "c": 8.935}, "sites": [["Ca", "4i", 0, 0, 0.3055], ["Ir", "4g", 0, 0.257, 0], ["Pt", "2b", 0, 0.5, 0.5]], "relaxed_in": "r²SCAN", "starting_structure": "a calculated one from the Alexandria database"}, "ground_state": {"method": "r²SCAN", "program": "dft", "energy_above_hull_meV_per_atom": 81, "magnetic_order": "none"}, "notes_on_the_results": {"notes": ["The free electrons' plasma energy is 5.80 eV (6.1 along a, 7.8 along b and 1.6 along c). The plasmon is given for light polarised along b, where the crystal conducts best. With the transitions between bands, the lowest plasmon lies at 9.80 eV, where that polarisation's ε₁ rises through zero and ε₂, with the free electrons' part, is 1.7.", "Up to 8 eV, the mean ε₂ of the transitions between bands has local peaks of 18 at 1.0 eV and 13 at 3.3 eV. For light polarised along b, the ε₂ of the transitions between bands is already over 1 at 0.3 eV, the lowest energy that is looked at, so no onset is given. A clear window, in which it stays under 1 just above the plasmon, is looked for only where the plasmon lies under 5 eV.", "At 633 nm, by axis, ε is −2.3 + 9.7i along a, −9.7 + 16i along b and 11 + 3.1i along c. Depending on the polarisation, it reflects 48% along a, 65% along b and 30% along c, a contrast of 35 points.", "The absorption of a small sphere of it in water has no strong, clear peak between 0.5 and 5 eV, but rises to 76 μm² per μm³ by 5 eV. The sphere's plasmon needs ε₁ near −3.5 and a small ε₂.", "From 0.53 eV to 1.32 eV the crystal is hyperbolic: ε₁ is negative for one polarisation and positive for another, and in both larger in size than ε₂. The loss matters least at 0.72 eV, where ε is −46 + 20i along a, −84 + 38i along b and 8.2 + 4.2i along c. Its lower end is set by the positive ε₁, and just beyond it ε is 3.8 + 3.9i along c. Its upper end is set by the negative ε₁, and just beyond it ε is −24 + 24i along b."]}, "run_times": {"this_property": ["r²SCAN single point with independent-particle optics (5 atoms, 600 k-points, 93 bands, k·p interpolation between the k-points): 83 s on 4 vCPUs (AMD EPYC)."]}}